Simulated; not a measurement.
{"formula": "TiMn2", "space_group": "P6_3/mmc", "property": "relaxed structure and ground state", "method": {"name": "vdW-DF2", "program": "VASP 6.6.1", "in_general": "The crystal is relaxed with density functional theory in VASP, a plane-wave PAW code, using vdW-DF2, a nonlocal van der Waals functional, with spin. DFT starts from a learned potential's guess (PET-MAD or PET-OMat) where that lies near the starting structure, and from the starting structure too where the guess goes far. A few collinear magnetic orders are tried wherever a moment survives, and the relaxation keeps the starting symmetry unless such an order lowers it. All this is at 0 K, for perfectly ordered crystals, without zero-point energy, spin–orbit coupling or a Hubbard U. VASP gives the energies, forces and stresses, and our own optimiser moves the atoms and the cell, with the stress corrected for the finite cutoff.", "caveats": ["This functional's exchange is a GGA's, which makes a magnetic insulator's gap far too narrow, or closes it. In our test rev-vdW-DF2 gave NiCl₂ 1.0 eV, where HSE06 gave 4.2."]}, "notes": ["This functional's exchange is a GGA's, which makes a magnetic insulator's gap far too narrow, or closes it. In our test rev-vdW-DF2 gave NiCl₂ 1.0 eV, where HSE06 gave 4.2."], "values": {"volume_Å3_per_atom": 13.27, "density_g_per_cm3": 6.58, "formation_energy_eV_per_atom": -0.276, "band_gap_eV": 0.0, "magnetic_order": "ferromagnetic", "net_spin_moment_μB_per_formula_unit": 0.58, "largest_atomic_spin_moment_μB": 0.6}, "structure": {"cell": {"a": 4.807, "c": 7.959}, "sites": [["Ti", "4f", "1/3", "2/3", 0.063], ["Mn", "2a", 0, 0, 0], ["Mn", "6h", 0.8274, 0.6548, 0.25]], "relaxed_in": "vdW-DF2", "starting_structure": "a measured one from the Crystallography Open Database", "before_relaxation": {"space_group": "P6_3/mmc", "cell": {"a": 4.833, "c": 7.938}, "sites": [["Ti", "4f", "1/3", "2/3", 0.064], ["Mn", "2a", 0, 0, 0], ["Mn", "6h", 0.8279, 0.6558, 0.25]]}}, "measured": ["Measured at an unlisted temperature: a = 4.833 Å and c = 7.938 Å (Portugaliae physica 17, 173, 1986; COD 1523418). The relaxed volume is 0.8% smaller. In the measured cell, the relaxed fractional coordinates put every atom within 0.01 Å of its measured place."], "notes_on_the_results": {"notes": ["Relaxed TiMn₂: space group P6_3/mmc, 12 atoms in the primitive cell, 13.27 Å³ per atom, 6.58 g/cm³", "Neighbours: Ti has 12 Mn (3 at 2.82 and 9 at 2.83 Å) and 4 Ti (3 at 2.95 and 1 at 2.98 Å). Mn1 has 6 Mn at 2.45 Å and 6 Ti at 2.82 Å [icosahedron]. Mn2 has 6 Mn (2 at 2.32, 2 at 2.45 and 2 at 2.49 Å) and 6 Ti at 2.83 Å [icosahedron].", "Formation energy: −0.276 eV per atom, from hcp Ti (space group P6_3/mmc) and antiferromagnetic γ-Mn (space group I4/mmm, not its usual form).", "Magnetism: undecided, since the lowest states are too close to rank with confidence. One has no moments, and the results here are for another, which is ferromagnetic, with a net moment of 0.58 μB per formula unit (μ₀M = 0.171 T). The moments within atomic spheres, whose radii are about 0.4 of each atom's shortest bond and so grow with it, are Ti −0.08, Mn1 0.60, Mn2 0.25 μB. DFT often gives a metal weak moments that the real one lacks, so these may not be real.", "This is the lowest state found from 30 collinear starts. On the structure relaxed from parallel spins, rougher runs with fewer k-points give the states these energies in meV per magnetic atom, by the share of pairs that are opposed: parallel, 0; parallel (0.4 μB on only 1/8 of the Mn), +3.7; all of Mn1–Mn1 at 3.98 Å and 2/3 at 4.81 Å (0.8 μB on only 1/4 of the Mn), +3.7. With the full k-points, and relaxed only where that promised a gain, the best other state, which has no moments, lies 1.0 meV per magnetic atom higher. The list leaves out further states, from +4.3 up. The atoms that count as magnetic here are 1/4 of the Mn.", "Band gap (vdW-DF2): none, so it is a metal. The density of states at the Fermi level, averaged over about 0.1 eV, is 1.56 per eV per atom. Its spin polarisation is 8%, in favour of the majority spin."]}, "run_times": {"this_calculation": ["The learned potential PET-OMat, first guess at the structure, which DFT may not use (12 atoms): 8 s on 4 vCPUs (Intel Xeon).", "VASP, vdW-DF2 single point, 34 runs (12 atoms): from 2.3 min (196 k-points, light settings) to 25 min (196 k-points, spin-polarised, light settings) on 16 vCPUs, summing to 6.2 h.", "VASP, vdW-DF2 single point, 4 runs (24 atoms, 96 k-points, spin-polarised, light settings): 20 min to 1.8 h each on 32 vCPUs (AMD EPYC), summing to 3.0 h.", "The learned potential PET-OMat, finite-difference Hessian to precondition DFT's relaxation, 6 runs (12 atoms): 6 to 13 s each on 4 vCPUs, summing to 53 s.", "VASP, vdW-DF2 relaxation, 6 runs (12 atoms): from 8.1 min (320 k-points, 3 steps) to 40 min (144 k-points, spin-polarised, 8 steps) on 16 vCPUs, summing to 2.2 h.", "VASP, vdW-DF2 single point with band energies (12 atoms, 320 k-points, bands at 88 k-points, spin-polarised): 21 min on 16 vCPUs (AMD EPYC).", "Together these used 237 vCPU-hours."]}}